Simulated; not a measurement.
{"film": "amorphous In–Ga–Zn oxide (In:Ga:Zn = 1:3:2)", "defect": "one H in an oxygen vacancy", "method": "Plane-wave PAW DFT in VASP 6.6.1, with the potentials In_d, Ga_d_GW, Zn, O and H, at 450 eV, in a periodic amorphous cell of about 72 metal atoms, made self-consistent at the one k-point (¼, ¼, ¼). Each run begins with a rough one in PBEsol, which in a charged cell gives a BRMIX warning, as it starts from neutral atoms. Every run is a single point at a structure that r²SCAN relaxed in our DFT code, in a cell that a learned potential had quenched. A defect's structure is a minimum from a search about one site. It needn't be the lowest there, nor its charge the stable one. The cell has one defect for about 100 O, and a uniform background cancels any charge. Its O are matched to the perfect film's by the least movement, which also names any vacant site, and a distance from the defect is from the nearest of that site and its H. r²SCAN and LAK are meta-GGAs, and HSE06 is a screened hybrid. A shift is a core electron's binding energy, as XPS sees it, less its element's mean in the perfect cell. An initial-state shift has no hole, and is that of the depth of r²SCAN's 1s level, for the metals too. A shift with the hole comes from the cost in total energy of taking an electron from one atom's O 1s, In 3d, Ga 2p or Zn 2p shell and out of the cell, while the valence electrons relax, without spin, and the atoms and the other core electrons are held. That cost less the 1s level's depth is set against its mean over eight O, or two atoms of that metal, drawn at random from the perfect cell, and the difference is added to the initial-state shift. A defect's cell is aligned with the perfect one on the levels of the half of the atoms that lie furthest from the defect. The atoms described are any hydroxyl's O, the nearest metal to any H on metal and, where electrons are trapped, the nearby metal or pair of metals whose spheres gain most s electrons in r²SCAN. Beside an H, those must also match the metals that hold the electrons in our DFT code. If that leaves no O or no metal, the most changed one is added, which is that within 4 Å whose 1s level the defect moves most, up or down. In, Ga and Zn count as bonded to O within 2.65, 2.35 and 2.5 Å, and to H within 2.45, 2.2 and 2.25, and H to O within 1.3.", "film's_making": "The film is modelled by 8 cubic, periodic and stoichiometric cells of 168 atoms, with no surface and no hydrogen of their own. A learned potential cooled each from a melt, at 10 K/ps from 1,900 to 700 K, at no pressure. r²SCAN relaxed the cells to zero pressure, though a cube keeps a shear stress of about 1 GPa, and aged them: it put a vacancy (neutral, and +2) or a proton at each O, or a hydride beside each metal atom, relaxed, undid that and relaxed again, and kept any form that was over 0.04 eV lower with no O–O or metal–metal bond. A wider search can still find lower ones. A sputtered or ALD film isn't made so, and its structure may differ.", "known_errors": "An initial-state shift can have the wrong sign beside a defect: in our first 450 or so defects, r²SCAN's hole added 0.4 to 1.0 eV at a hydroxyl, and took 0.3 to 1.0 eV from a metal with trapped electrons, 0.2 ± 0.1 from a hydride's metal and 0.1 ± 0.2 from an O beside a vacancy. Beside a charged defect that was alone, with no free carriers, the shifts would be roughly 0.2 eV higher for each positive charge and lower for each negative one, which can be 100% of them, and that isn't added. The few drawn atoms leave the zero of the shifts with a hole unsure by about 0.04 eV, or 8% of a shift of 0.5 eV. In five defects' cells, a cutoff of 600 eV or four k-points moved r²SCAN's shifts by at most 0.01 eV, or 2% of their mean size. Between gases, such shifts were within about 5% of those of PySCF with all electrons, though each metal had only two or three gases. No larger cell was tried, and no second code has repeated a film.", "lab_check": "Against hydroxyls' measured O 1s shifts in eight crystalline hydroxides and oxyhydroxides, r²SCAN's were 14% (0.16 eV) off on average, mostly too small, which passes our bar of 25%. LAK's and HSE06's were 12% off. In amorphous InGaZnO₄, ZnGa₂O₄ and ZnAl₂O₄, seven separations of O 1s from a metal's line, less the same in that metal's own oxide, were 92% (0.23 eV) off in r²SCAN, which misses that bar, though the sources themselves scatter by 0.1 to 0.3 eV. The shifts of metal–metal bonds in GaSe and InSe had the right sign and were 33% too small, but are too few for a test. No shift at a vacancy or a hydride was checked.", "series": "XPS shifts: single H atoms in oxygen vacancies in amorphous In–Ga–Zn oxide (In:Ga:Zn = 1:3:2)", "cell": {"name": "cell 3, site 156", "atoms_with_no_defect": "In12 Ga36 Zn24 O96", "side_Å": 12.78, "film's_density_g/cm³": 5.48}, "charge": "+1", "hydrogen_is": "H on metal", "metals_about_the_vacant_site_in_the_perfect_film": "Ga3", "atoms_within_4_Å_of_the_defect_or_described_below,_by_their_numbers_in_this_cell,_xyz_in_Å": "the vacant site: 0.19 0.32 -0.21; H 167: 0.00 0.00 0.00; Ga 13: -1.43 -0.10 0.83; Ga 32: -0.09 -0.21 -1.84; Ga 24: 1.73 1.93 -0.49; O 148: 1.35 0.93 -2.19; O 121: 2.22 1.18 1.15; O 117: 0.13 2.93 -0.13; O 149: -2.47 -1.01 -0.43; O 120: 0.08 -1.96 -1.98; O 157: -2.01 1.55 1.27; O 73: -1.54 0.63 -2.49; O 78: 2.40 -1.89 0.49; O 109: -1.97 -1.28 2.09; Ga 19: 3.24 -0.40 1.24; Ga 42: -1.21 3.23 1.12; Zn 53: -0.92 -3.24 -1.01; O 140: 0.63 -1.83 2.97; Ga 16: -3.15 -0.02 -1.81; O 81: 3.72 1.01 -1.13; Ga 39: 1.73 -2.90 1.93; Ga 43: 3.16 0.28 -2.74; O 160: 2.15 3.46 -1.50", "atoms": [{"line": "O 1s of atom 148", "is": "the most changed O within 4 Å", "neighbours_(and_how_many_O_each_metal_has)": "Ga at 1.87 Å (3 O), Ga at 2.00 Å (5 O), Ga at 2.01 Å (5 O), In at 2.42 Å (6 O)", "from_the_defect_Å": 2.38, "in_the_perfect_film": "Ga at 1.85 Å (4 O), Ga at 1.86 Å (4 O), In at 2.15 Å (5 O)", "moved_from_there_Å": 0.58, "initial-state_shift_in_r²SCAN_eV": 1.17, "of_which_the_change_from_the_perfect_film_eV": 1.0, "shift_with_the_hole_eV": {"r²SCAN": 1.13, "LAK": 1.15, "HSE06": 1.19}}, {"line": "Ga 2p of atom 13", "is": "the nearest metal to an H on metal", "neighbours": "O at 1.81, 1.82 and 1.87 Å; H at 1.65 Å; nearest metal Ga at 2.81 Å", "from_the_defect_Å": 1.65, "in_the_perfect_film": "O at 1.83, 1.84, 1.86 and 1.88 Å; nearest metal Ga at 2.83 Å", "moved_from_there_Å": 0.14, "initial-state_shift_in_r²SCAN_eV": 0.37, "of_which_the_change_from_the_perfect_film_eV": 0.29, "shift_with_the_hole_eV": {"r²SCAN": 0.23, "LAK": 0.19, "HSE06": 0.25}}], "other_atoms_within_4_Å": {"columns": "the atom (and its neighbours), its distance from the defect in Å, its initial-state shift in r²SCAN, and the change in that from the perfect film, in eV", "rows": ["Ga 32 (3 O and 1 H, was 4 O) 1.73 0.58 0.97", "Ga 24 (5 O, was 4 O) 2.24 0.86 0.45", "O 121 (Ga2Zn) 2.59 0.63 0.28", "O 117 (Ga3) 2.62 0.19 0.26", "O 149 (Ga3) 2.70 -0.18 0.07", "O 120 (GaZn2) 2.78 -0.32 0.40", "O 157 (Ga2Zn) 2.84 0.04 0.03", "O 73 (Ga2Zn) 2.88 0.12 0.39", "O 78 (Ga2Zn) 3.10 0.34 0.08", "O 109 (Ga2Zn) 3.15 -0.10 0.12", "Ga 19 (4 O) 3.45 0.21 0.09", "Ga 42 (4 O) 3.50 -0.14 0.23", "Zn 53 (4 O) 3.51 0.05 0.09", "O 140 (Ga2Zn) 3.54 -0.10 0.05", "Ga 16 (4 O) 3.64 -0.30 0.08", "O 81 (InGa3, was InGa2) 3.71 0.28 0.28", "Ga 39 (4 O) 3.89 0.46 0.02", "Ga 43 (5 O, was 4 O) 3.90 0.54 0.55", "O 160 (In2Ga2, was InGa2) 3.92 0.12 0.28"]}, "initial-state_shifts_in_r²SCAN_of_the_cell's_95_O": {"mean_change_from_the_perfect_film_of_the_12_within_4_Å_eV": 0.27, "greatest_eV": {"here": 1.17, "at_the_same_sites_in_the_perfect_film": 0.83}, "number_over_+0.8_eV": {"here": 3, "at_the_same_sites_in_the_perfect_film": 1}}, "rough_addition_to_the_shifts_beside_the_defect_if_it_were_alone,_with_no_background_or_free_carriers,_as_a_point_charge_in_the_film's_calculated_static_permittivity_eV": 0.23, "mean_seconds_for_one_hole_on_16_vCPUs,_with_the_last_two_starting_from_r²SCAN's_orbitals": {"the start in PBEsol": 205, "r²SCAN": 347, "LAK": 316, "HSE06": 2228}, "run_times": ["r²SCAN ground state, with core levels and field gradients, in VASP, 2 runs (168 atoms): 757 to 865 s each on 16 vCPUs (AMD EPYC).", "single points with a core hole in r²SCAN, then LAK, then HSE06, in VASP, 2 runs (168 atoms): 2,505 to 3,692 s each on 16 vCPUs (AMD EPYC).", "LAK ground state, with core levels and field gradients, in VASP (168 atoms): 770 s on 16 vCPUs (AMD EPYC).", "HSE06 ground state, with core levels and field gradients, in VASP (168 atoms): 3,505 s on 16 vCPUs (AMD EPYC)."]}